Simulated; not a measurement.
{"formula": "GdCuSi", "space_group": "P6_3/mmc", "property": "plasma frequency and Fermi velocity", "method": {"name": "r²SCAN", "program": "The DFT code and BoltzTraP2 26.3.1", "known_error": "In our tests on 28 metals, its plasma frequencies missed the measured ones by 13% in the median and were mostly too high, most of all in the magnets Fe and FeSn, at 1.7 and 2.6 times the measured."}, "notes": ["BoltzTraP2 interpolated the bands from 2208 irreducible k-points. The sums over the Fermi surface are at 300 K, without spin–orbit coupling. The plasma frequency is Drude's, unscreened. All electrons are taken to have one mean free path λ, which isn't calculated. Correlations that make electrons heavier are left out.", "These are the figures of the magnetic order that is given, and can change much with that order.", "The remaining notes are on the crystal's structure and ground state.", "r²SCAN can choose the wrong magnetic order in a metal."], "caution": "The crystal's structure or ground state is in some doubt; see the notes after the results.", "structure": {"cell": {"a": 4.092, "c": 7.911}, "sites": [["Gd", "2a", 0, 0, 0], ["Cu", "2c", "1/3", "2/3", 0.25], ["Si", "2d", "1/3", "2/3", 0.75]], "relaxed_in": "r²SCAN", "starting_structure": "a calculated one from the Materials Project"}, "values": {"plasma_frequency_eV": 3.25, "rms_fermi_velocity_1e5_m_per_s": 4.0, "resistivity_times_mean_free_path_1e-16_ohm_m2": 21.6, "lowest_plasma_frequency_eV": 2.25, "highest_plasma_frequency_eV": 3.65, "resistivity_times_mean_free_path_along_best_axis_1e-16_ohm_m2": 18.4, "resistivity_times_mean_free_path_along_worst_axis_1e-16_ohm_m2": 32.9, "spin_polarisation_of_current_percent": 35}, "ground_state": {"method": "r²SCAN", "program": "dft", "energy_above_hull_meV_per_atom": 0, "magnetic_order": "ferromagnetic", "kind_of_order_is_decided_in_this_method": false}, "notes_on_the_results": {"notes": ["The plasma frequency is 3.65 eV in the ab plane and 2.25 along c, with a root mean square of 3.25.", "The resistivity times λ is 18.4 × 10⁻¹⁶ Ω m² in the ab plane and 32.9 along c, with a harmonic mean of 21.6.", "The mean plasma frequency is 2.68 eV for the majority spin and 1.85 eV for the minority spin, which add in squares. In these sums the two spins have 0.38 and 0.11 states per eV and atom, with root-mean-square velocities of 3.73 and 4.84 × 10⁵ m/s. With one relaxation time, the current's spin polarisation is 35%, in favour of the majority spin.", "The remaining notes are on the crystal's structure and ground state.", "Learned potentials relaxed some other structures of this formula and put them higher, and DFT didn't calculate them, so one may still be lower.", "The magnetic order is undecided, since the lowest states are too close to rank with confidence."]}, "run_times": {"this_property": ["r²SCAN single point with band energies (6 atoms, 1,152 k-points, bands at 64 k-points, spin-polarised): 30 s on 4 vCPUs (AMD EPYC).", "r²SCAN single point with band energies, 12 runs (6 atoms, 1,152 k-points, spin-polarised): from 11 s (bands at 150 k-points) to 23 s (bands at 320 k-points) on 16 vCPUs (AMD EPYC), summing to 3.6 min.", "BoltzTraP2, band interpolation and Boltzmann transport, 5 runs (6 atoms, 14 bands): from 8 s (64 irreducible k-points) to 52 s (2,208 irreducible k-points) on 4 vCPUs (AMD EPYC), summing to 97 s.", "Together these used 66 vCPU-minutes."]}}